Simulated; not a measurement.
{"material": "Ta₂Co on α-Ga₂O₃(0001)", "family": "contacts to zinc oxide and gallium oxide", "design": {"semiconductor": "alpha-Ga2O3", "face": "(0001)", "contact": "Ta2Co"}, "name": "Ta₂Co on α-Ga₂O₃(0001)", "semiconductor": "alpha-Ga2O3", "semiconductor_face": "(0001)", "contact": "Ta2Co", "contact_structure": "relaxed from COD 1524529", "contact_space_group": "I4/mcm", "spin": "none, so any magnetic order is left out", "terminating_element": null, "segregated_element": null, "method": "Periodic cells of alternating semiconductor and contact, each with two interfaces and its own orientation of the contact, which takes the strain. The learned potential PET-MAD chose each cell's endings and arrangement. Our DFT code then relaxed all but the semiconductor's middle in r²SCAN (PAW, 480 eV). A barrier joins r²SCAN's Fermi level to the bulk's HSE06 band edges through the electrostatic potential in that middle, with spin–orbit coupling in the valence edge. It and the interface energy are means of the cell's two interfaces. The interface energy is against the bulk semiconductor and the strained contact, whose strain energy is the learned potential's, at the chemical potentials given, which are in the middle of any range that is left free, and against the pure element for any added atoms. That with no reservoir has each cell at the potentials that favour it least, of those that the two crystals allow. A relaxation has settled once its forces are under 0.12 eV/Å and the next step promises under 0.03 eV, or once they are under 0.35 eV/Å and two steps have gained under 0.03 eV.", "check_against_measurements": {"summary": "This method failed its comparison with measurements on such contacts. Against published electron barriers of 28 contacts on ZnO and β-Ga₂O₃, it was 0.57 eV off (root mean square), and 0.28 eV too low on average. The difference between two contacts was 0.75 eV off, which is worse than the 0.25 eV of predicting none, as it makes barriers vary with the metal far more than measured ones do. Compounds and interface energies are unchecked. That comparison came before the search was made to favour stoichiometric faces, and a rerun of most of its cases was still worse than predicting none. The calculated gaps of ZnO and β-Ga₂O₃ are only 2.50 and 4.19 eV, against a measured 3.35 (as quoted in Allen's thesis, University of Canterbury, 2008) and 4.88 (as quoted by Mock et al., Physical Review B 96, 245205, 2017), so hole barriers are probably too low. So these values are this method's, and aren't known to be a real contact's.", "properties": {}}, "notes": ["every interface is clean and at 0 K; the search lets the outer 3 to 4 Å of each crystal mix, which for a reactive metal can take up most or all of the contact, as that may be only 11 Å thick", "the search is short and can miss the lowest arrangement, and the barriers have no image lowering or band bending", "the k-mesh is shifted to leave out the zone's centre, so states at a band's very edge aren't sampled; a negative barrier means that the Fermi level lies in the band, and its size is rough", "VASP supplied the band edges' small steps from the k-mesh to the true extrema, and the spin–orbit shift", "in choosing the cells, any more or less O than a stoichiometric face has was priced at whichever end of the semiconductor's range of chemical potentials favours it least"], "caution": "Some of these results are doubtful; see the notes after them.", "electron_barrier_eV": -0.03, "hole_barrier_eV": 4.65, "hse06_band_gap_eV": 4.62, "interface_energy_J_per_m2": -1.51, "interface_energy_with_no_reservoir_J_per_m2": 0.52, "values_are": "means over the cells", "cells_without_a_result": 0, "barrier_standard_error_eV": 0.63, "barrier_standard_error_is": "from the difference between a cell's two interfaces", "chemical_potentials_against_the_elements_eV": {"Ga": -2.59, "O": -1.72, "Ta": -0.14, "Co": -0.28}, "cells": [{"contact_face": "(110)", "contact_strains_percent": [0.4, 0.4], "area_angstrom2": 43.0, "formula": "Co12Ga32O54Ta28", "electron_barrier_eV": -0.03, "hole_barrier_eV": 4.65, "interface_energy_J_per_m2": -1.51, "rough_electron_barriers_at_the_semiconductors_upper_and_lower_faces_from_the_field_in_its_middle_eV": [0.6, -0.66], "k_mesh": [6, 4, 1], "largest_force_eV_per_angstrom": 0.114, "relaxation_settled": true, "thickest_mixed_layer_angstrom": 0.0, "contact_atoms": 40, "contact_atoms_over_3.6_angstrom_from_the_semiconductors": 20, "structure_from_the_learned_potential": {"lattice_angstrom": [[4.984, 0.0, 0.0], [0.0, 8.633, 0.0], [-0.146, -2.264, 33.648]], "species": ["Ta", "Ta", "Co", "Co", "Co", "Co", "Ta", "Ta", "Ta", "Ta", "Ta", "Ta", "O", "O", "O", "O", "O", "O", "Ga", "Ga", "Ga", "Ga", "O", "O", "O", "O", "O", "O", "Ga", "Ga", "Ga", "Ga", "O", "O", "O", "O", "O", "O", "Ga", "Ga", "Ga", "Ga", "O", "O", "O", "O", "O", "O", "Ga", "Ga", "Ga", "Ga", "O", "O", "O", "O", "O", "O", "Ga", "Ga", "Ga", "Ga", "O", "O", "O", "O", "O", "O", "Ga", "Ga", "Ga", "Ga", "O", "O", "O", "O", "O", "O", "Ga", "Ga", "Ga", "Ga", "O", "O", "O", "O", "O", "O", "Ga", "Ga", "Ga", "Ga", "O", "O", "O", "O", "O", "O", "Ta", "Ta", "Ta", "Ta", "Ta", "Ta", "Co", "Co", "Co", "Co", "Ta", "Ta", "Ta", "Ta", "Ta", "Ta", "Ta", "Ta", "Co", "Co", "Co", "Co", "Ta", "Ta", "Ta", "Ta", "Ta", "Ta"], "cartesian_positions_angstrom": [[0.135, 2.224, -13.308], [2.627, 6.54, -13.308], [0.126, 6.581, -12.543], [2.618, 2.264, -12.543], [3.916, 4.38, -12.544], [1.424, 0.064, -12.544], [1.394, 4.417, -11.729], [3.886, 0.1, -11.73], [1.307, 1.589, -10.576], [3.8, 5.906, -10.576], [3.962, 2.945, -10.507], [1.469, 7.261, -10.507], [1.878, 5.33, -9.728], [4.37, 1.014, -9.728], [1.683, 0.101, -9.025], [4.175, 4.418, -9.025], [4.784, 6.889, -9.013], [2.292, 2.573, -9.013], [2.454, 4.275, -8.162], [4.946, 8.591, -8.162], [2.419, 1.414, -7.516], [4.911, 5.73, -7.516], [3.441, 8.611, -6.888], [0.949, 4.294, -6.888], [0.67, 1.339, -6.838], [3.163, 5.655, -6.838], [3.22, 2.996, -6.697], [0.728, 7.313, -6.698], [-0.028, 2.874, -5.898], [2.465, 7.19, -5.898], [4.984, -0.017, -5.292], [2.492, 4.3, -5.292], [1.749, 8.525, -4.55], [4.213, 1.549, -4.537], [1.49, 2.864, -4.546], [4.241, 4.208, -4.55], [1.72, 5.866, -4.537], [3.982, 7.18, -4.545], [2.492, 1.439, -3.657], [0.0, 5.755, -3.657], [0.0, 2.878, -3.064], [2.492, 7.194, -3.064], [0.757, 4.445, -2.24], [3.249, 2.75, -2.24], [0.979, 1.439, -2.24], [3.249, 0.128, -2.24], [0.757, 7.066, -2.24], [3.471, 5.755, -2.24], [2.492, 4.316, -1.417], [0.0, 0.0, -1.417], [2.492, 1.439, -0.823], [0.0, 5.755, -0.823], [4.228, 1.311, 0.0], [1.736, 3.006, 0.0], [4.005, 4.316, 0.0], [1.736, 5.627, 0.0], [4.228, 7.322, 0.0], [1.513, 8.633, 0.0], [0.0, 2.878, 0.823], [2.492, 7.194, 0.823], [2.492, 4.316, 1.417], [4.984, 8.633, 1.417], [3.249, 5.884, 2.24], [0.757, 4.188, 2.24], [3.471, 2.878, 2.24], [0.757, 1.567, 2.24], [3.249, 8.505, 2.24], [0.979, 7.194, 2.24], [0.0, 5.755, 3.064], [2.492, 1.439, 3.064], [0.0, 2.878, 3.657], [2.492, 7.194, 3.657], [1.729, 2.744, 4.517], [4.234, 4.443, 4.512], [1.514, 5.763, 4.515], [4.222, 7.061, 4.517], [1.742, 0.126, 4.512], [4.007, 1.446, 4.515], [2.493, 4.317, 5.287], [4.985, 8.633, 5.287], [0.001, 5.755, 5.903], [2.493, 1.439, 5.903], [0.757, 1.301, 6.759], [3.248, 3.008, 6.757], [0.979, 4.32, 6.758], [3.471, 0.004, 6.758], [3.249, 5.618, 6.759], [0.755, 7.325, 6.758], [0.001, 2.875, 7.513], [2.494, 7.191, 7.513], [2.494, 4.32, 8.14], [0.001, 0.003, 8.14], [4.04, 7.164, 8.975], [1.548, 2.847, 8.975], [1.688, 5.86, 9.014], [4.18, 1.544, 9.014], [4.225, 4.217, 9.035], [1.733, 8.534, 9.035], [4.959, 5.778, 10.338], [2.467, 1.461, 10.338], [2.54, 7.179, 10.495], [0.048, 2.862, 10.495], [2.488, 4.3, 11.813], [4.98, 8.616, 11.814], [3.724, 2.12, 12.445], [1.232, 6.436, 12.445], [2.463, 8.633, 12.448], [4.956, 4.317, 12.449], [3.736, 6.454, 13.245], [1.244, 2.138, 13.245], [1.276, 4.991, 14.647], [3.768, 0.674, 14.647], [3.703, 3.589, 14.64], [1.211, 7.906, 14.64], [1.244, 2.134, 16.038], [3.736, 6.45, 16.038], [3.734, 2.136, 16.794], [1.242, 6.453, 16.794], [4.978, 4.295, 16.795], [2.486, 8.611, 16.795], [2.489, 4.292, 17.541], [4.981, 8.609, 17.541], [0.032, 2.838, 18.947], [2.524, 7.154, 18.947], [2.456, 1.439, 18.946], [4.948, 5.756, 18.946]]}, "structure_relaxed_in_r2scan": {"lattice_angstrom": [[4.984, 0.0, 0.0], [0.0, 8.633, 0.0], [0.024, -2.197, 33.592]], "species": ["Ta", "Ta", "Co", "Co", "Co", "Co", "Ta", "Ta", "Ta", "Ta", "Ta", "Ta", "O", "O", "O", "O", "O", "O", "Ga", "Ga", "Ga", "Ga", "O", "O", "O", "O", "O", "O", "Ga", "Ga", "Ga", "Ga", "O", "O", "O", "O", "O", "O", "Ga", "Ga", "Ga", "Ga", "O", "O", "O", "O", "O", "O", "Ga", "Ga", "Ga", "Ga", "O", "O", "O", "O", "O", "O", "Ga", "Ga", "Ga", "Ga", "O", "O", "O", "O", "O", "O", "Ga", "Ga", "Ga", "Ga", "O", "O", "O", "O", "O", "O", "Ga", "Ga", "Ga", "Ga", "O", "O", "O", "O", "O", "O", "Ga", "Ga", "Ga", "Ga", "O", "O", "O", "O", "O", "O", "Ta", "Ta", "Ta", "Ta", "Ta", "Ta", "Co", "Co", "Co", "Co", "Ta", "Ta", "Ta", "Ta", "Ta", "Ta", "Ta", "Ta", "Co", "Co", "Co", "Co", "Ta", "Ta", "Ta", "Ta", "Ta", "Ta"], "cartesian_positions_angstrom": [[-0.008, 2.241, -13.313], [2.484, 6.558, -13.313], [-0.031, 6.559, -12.49], [2.462, 2.242, -12.49], [3.738, 4.374, -12.501], [1.246, 0.057, -12.501], [1.241, 4.419, -11.843], [3.733, 0.102, -11.843], [1.138, 1.572, -10.553], [3.63, 5.889, -10.553], [3.802, 2.931, -10.505], [1.31, 7.248, -10.505], [1.858, 5.569, -9.413], [4.35, 1.253, -9.413], [1.66, 0.126, -8.99], [4.152, 4.442, -8.99], [4.629, 6.974, -9.011], [2.137, 2.657, -9.011], [2.45, 4.291, -8.101], [4.942, 8.608, -8.101], [2.43, 1.4, -7.599], [4.92, 5.718, -7.599], [3.449, 8.629, -6.811], [0.957, 4.317, -6.808], [0.724, 1.316, -6.745], [3.213, 5.634, -6.744], [3.23, 2.973, -6.688], [0.735, 7.29, -6.686], [-0.019, 2.87, -5.911], [2.471, 7.188, -5.91], [4.987, -0.01, -5.292], [2.498, 4.304, -5.292], [1.742, 8.509, -4.498], [4.223, 1.556, -4.486], [1.499, 2.874, -4.498], [4.239, 4.192, -4.501], [1.731, 5.869, -4.487], [3.991, 7.189, -4.5], [2.492, 1.439, -3.657], [0.0, 5.755, -3.657], [0.0, 2.878, -3.064], [2.492, 7.194, -3.064], [0.757, 4.445, -2.24], [3.249, 2.75, -2.24], [0.979, 1.439, -2.24], [3.249, 0.128, -2.24], [0.757, 7.066, -2.24], [3.471, 5.755, -2.24], [2.492, 4.316, -1.417], [0.0, 0.0, -1.417], [2.492, 1.439, -0.823], [0.0, 5.755, -0.823], [4.228, 1.311, 0.0], [1.736, 3.006, 0.0], [4.005, 4.316, 0.0], [1.736, 5.627, 0.0], [4.228, 7.322, 0.0], [1.513, 8.633, 0.0], [0.0, 2.878, 0.823], [2.492, 7.194, 0.823], [2.492, 4.316, 1.417], [4.984, 8.633, 1.417], [3.249, 5.884, 2.24], [0.757, 4.188, 2.24], [3.471, 2.878, 2.24], [0.757, 1.567, 2.24], [3.249, 8.505, 2.24], [0.979, 7.194, 2.24], [0.0, 5.755, 3.064], [2.492, 1.439, 3.064], [0.0, 2.878, 3.657], [2.492, 7.194, 3.657], [1.735, 2.743, 4.479], [4.227, 4.449, 4.471], [1.513, 5.753, 4.475], [4.228, 7.06, 4.478], [1.734, 0.132, 4.47], [4.005, 1.436, 4.474], [2.492, 4.313, 5.296], [4.984, 8.63, 5.297], [0.002, 5.751, 5.915], [2.494, 1.434, 5.915], [0.751, 1.31, 6.721], [3.251, 3.008, 6.717], [0.98, 4.305, 6.717], [3.472, -0.011, 6.718], [3.243, 5.626, 6.72], [0.76, 7.324, 6.718], [-0.005, 2.876, 7.542], [2.487, 7.192, 7.542], [2.499, 4.318, 8.13], [0.007, 0.002, 8.13], [4.045, 7.158, 8.934], [1.553, 2.842, 8.934], [1.693, 5.86, 8.969], [4.185, 1.543, 8.969], [4.233, 4.194, 8.996], [1.741, 8.511, 8.996], [4.938, 5.752, 10.331], [2.446, 1.436, 10.331], [2.576, 7.132, 10.476], [0.084, 2.815, 10.476], [2.512, 4.337, 11.827], [5.004, 8.654, 11.827], [3.745, 2.177, 12.384], [1.253, 6.493, 12.384], [2.5, 8.684, 12.382], [4.992, 4.367, 12.382], [3.747, 6.506, 13.234], [1.254, 2.19, 13.234], [1.299, 5.039, 14.599], [3.791, 0.722, 14.599], [3.715, 3.652, 14.596], [1.223, 7.969, 14.596], [1.255, 2.188, 15.997], [3.747, 6.504, 15.997], [3.747, 2.184, 16.75], [1.255, 6.501, 16.75], [4.988, 4.344, 16.749], [2.496, 8.661, 16.749], [2.493, 4.344, 17.505], [4.985, 8.661, 17.505], [0.032, 2.878, 18.901], [2.524, 7.194, 18.901], [2.452, 1.486, 18.903], [4.944, 5.802, 18.903]]}}], "notes_on_the_results": {"notes": ["in cell 1 the two interfaces together hold much more O than the semiconductor's formula gives, as the search could add and remove atoms; a real contact with less O to draw on could have another barrier", "at electron barriers under 0.27 eV the Fermi level is inside r²SCAN's own conduction band, whose electrons may hold the barrier up", "a negative interface energy may mean that the two crystals gain by reacting, or may come from where a free chemical potential was put in its range. The barrier is that of the arrangements found, and another search could give a different one", "the search could add or remove atoms at the chemical potentials given, as if from a reservoir, and the interface energy includes what that gained; had the two crystals been their only source, with pure elements left over, the same cells would give 0.52 J/m², or less if those elements reacted in turn"]}, "run_times": ["structure search with the learned potential PET-MAD, 2 runs (126 to 134 atoms): 780 to 1,164 s each on 16 vCPUs (AMD EPYC).", "r²SCAN relaxation in our DFT code (126 atoms): 668 s on 16 vCPUs (AMD EPYC).", "r²SCAN single point in our DFT code (126 atoms): 617 s on 16 vCPUs (AMD EPYC)."]}